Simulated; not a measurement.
{"material": "amorphous SiO₂/largely crystalline HfO₂ with an oxide layer of 50% Nb and 50% Tl", "family": "dipole layers between amorphous silica and largely crystalline hafnia", "design": {"dopant": "Nb", "codopant": "Tl", "share": 50}, "added_cations_1e14_per_cm2": {"Nb": 3.63, "Tl": 3.63}, "method": "Learned potentials made this structure. NEP89 quenched the two films, and PET-MAD relaxed them, and then, with every mass set to 25 u, melted the middle of the stack at 5000 K, held it at 3200 K for 4.5 ps, cooled it to 1400 K in 9 ps and then to 100 K, and relaxed it. r²SCAN at 500 eV (PAW, Γ point, dipole correction) then relaxed it for up to 12 steps, towards 0.12 eV/Å. Atoms tagged 0 stayed where the potentials put them, and those tagged 2 moved as one body. The undoped stacks' and crystalline oxides' values were calculated beforehand in the DFT code, with the same PAW files. A threshold shift is the vacuum step of a blank, which is the same stack with a layer of HfO₂, less this stack's.", "check_against_measurements": "This method missed its check: for six elements, differences between mean shifts were 0.32 V off, where 0.25 was allowed and predicting no change gives 0.44. That supports a large change's direction, and not its size. The other quantities are unchecked. No measured shift was compared for Nb. No measured shift was compared for Tl.", "limits": "There is no silicon channel, gate metal or fixed charge, and the layer was put at the interface by hand. The potentials have no explicit long-range electrostatics. PET-MAD's energies favour large dipoles more than r²SCAN's do, so it probably exaggerates differences between layers. The slab's free faces can set its gap. The melt's height is fixed by an assumed volume for each oxide, which the added thickness mostly repeats.", "note": "This is one small glass. Its step scatters from glass to glass by 0.6 to 1.2 V, depending on the layer, so only the mean of many is a prediction. A state's shares are as the DFT code divides it among the atoms, and another division would give other shares.", "zero_of_the_shifts": "The blank only adds HfO₂ to HfO₂, which should shift nothing, yet its vacuum step lies 0.26 ± 0.05 V from that of the stack with no layer, for an unknown cause. So the zero of these shifts is unsure by about that much, and those from the blank were mostly more negative than the measured ones.", "threshold_shift_of_all_cells_V": {"mean": -0.577, "standard_error": 0.077, "cells": 125, "mean_from_the_stack_with_no_layer": -0.313}, "r2SCAN": {"vacuum_step_hafnia_less_silica_eV": -1.806, "slab_gap_eV": 3.139, "highest_filled_state_shares": {"Si": 0.03, "O": 0.66, "Hf": 0.01, "Nb": 0.01, "Tl": 0.3}, "lowest_empty_state_shares": {"Si": 0.0, "O": 0.34, "Hf": 0.07, "Nb": 0.57, "Tl": 0.02}, "threshold_shift_V": -0.126, "largest_force_left_eV_per_angstrom": 0.271, "dopants": {"Nb": {"effective_coordination_number": 4.82, "oxygen_bond_angstrom": 1.915, "share_of_its_oxygens_on_Si": 0.2, "share_of_its_oxygens_on_Hf": 0.7}, "Tl": {"effective_coordination_number": 3.36, "oxygen_bond_angstrom": 2.677, "share_of_its_oxygens_on_Si": 0.31, "share_of_its_oxygens_on_Hf": 0.69}}, "Si_O_Si_bridges": 44, "oxygens_on_one_Si": 8, "O_O_bonds": 0}, "structure_from_the_learned_potentials": {"cell_angstrom": [10.5, 10.5, 30.0], "elements": "Si O O O O Si Si O O O Si O Si O O Si Si O Si Si O O O O O O O Si O O Si O O O O O O O Si O Si Si O O Si O Si O O O O Si O O O O Si O O O Si O O Si O O Si O O Si Si Si O Hf Hf O O O O O O O O Hf O Hf O O O O O Hf O Hf O Hf O O O O O Hf Hf O O Hf Hf O O O O O Hf Hf O O O O Hf Hf O O O O Hf Hf O O O O Hf Hf O O Hf Hf O Hf Hf O O O Hf O Nb O O Tl O O O O Nb Tl Tl O Nb Tl O O O Nb O O", "tags": "00000101101101110010101010110010110000110110010101101101111000011010010022122212111111222121212112212111221211122211112212211211122222211221221111111111111111111111", "positions_angstrom": [[2.89, 8.423, 6.037], [7.888, 6.806, 6.385], [8.286, 2.009, 7.363], [9.665, 8.575, 5.889], [4.387, 8.602, 5.461], [3.286, 3.308, 17.166], [6.776, 9.222, 8.918], [4.252, 3.774, 9.732], [1.242, 5.176, 12.969], [8.072, 8.752, 8.054], [1.831, 1.213, 12.021], [9.218, 3.266, 9.798], [1.938, 3.24, 7.104], [7.241, 0.126, 9.689], [7.121, 6.705, 14.693], [8.857, 4.862, 9.975], [1.843, 8.073, 8.578], [3.144, 2.26, 6.624], [0.148, 4.587, 11.957], [1.388, 6.0, 6.579], [5.703, 1.917, 10.797], [4.971, 0.527, 5.872], [2.154, 10.099, 12.058], [1.742, 9.541, 5.68], [7.57, 4.619, 10.972], [8.966, 5.626, 8.573], [9.94, 5.638, 10.94], [7.876, 3.516, 12.171], [0.643, 9.047, 8.037], [0.4, 2.81, 6.8], [10.415, 2.23, 10.195], [2.182, 4.626, 6.341], [4.282, 8.935, 11.264], [9.417, 3.805, 12.705], [7.006, 9.18, 5.627], [5.868, 2.868, 6.316], [1.496, 6.551, 8.11], [10.315, 5.756, 6.281], [2.717, 8.71, 11.506], [6.445, 8.188, 10.106], [8.16, 8.385, 6.46], [6.856, 0.82, 11.118], [6.783, 4.006, 13.267], [10.125, 0.452, 6.409], [8.85, 5.644, 6.95], [0.85, 3.517, 10.879], [0.329, 9.528, 6.499], [2.009, 8.28, 10.128], [4.987, 1.571, 8.375], [0.266, 1.199, 11.385], [2.487, 7.418, 12.467], [9.874, 1.693, 7.381], [2.75, 2.071, 10.915], [6.479, 10.025, 12.057], [2.157, 7.042, 5.601], [5.93, 7.284, 12.514], [5.813, 8.568, 11.568], [2.672, 5.126, 10.898], [7.875, 1.883, 11.888], [5.635, 9.435, 7.791], [4.702, 1.822, 6.783], [6.578, 3.609, 8.677], [3.113, 8.473, 7.654], [2.662, 5.797, 12.367], [2.003, 1.808, 13.476], [1.97, 3.516, 8.689], [2.681, 3.601, 10.193], [10.328, 1.296, 8.866], [8.047, 4.34, 6.486], [5.396, 2.733, 9.427], [7.188, 3.207, 7.208], [5.518, 9.542, 6.178], [3.459, 2.128, 22.711], [10.458, 0.658, 24.104], [1.814, 7.57, 19.24], [6.954, 2.127, 22.715], [5.203, 4.615, 24.481], [5.209, 7.056, 24.532], [5.133, 8.738, 20.849], [5.21, 9.864, 24.477], [7.0, 3.188, 19.015], [0.029, 0.973, 18.862], [8.757, 8.806, 20.85], [3.478, 10.205, 20.476], [6.342, 0.444, 18.494], [10.445, 4.911, 20.366], [10.455, 4.656, 22.524], [10.453, 7.379, 22.718], [10.464, 9.907, 22.52], [8.754, 3.573, 20.849], [1.711, 9.862, 24.475], [6.489, 6.306, 16.646], [3.456, 4.656, 22.525], [3.434, 4.926, 20.456], [10.456, 2.13, 22.718], [6.927, 4.785, 20.322], [1.745, 8.779, 20.883], [3.456, 7.377, 22.721], [8.704, 4.615, 24.479], [5.294, 7.734, 17.252], [6.961, 7.375, 22.712], [1.65, 2.131, 19.221], [8.818, 7.637, 18.737], [0.425, 6.063, 18.488], [1.71, 1.803, 24.527], [3.459, 0.657, 24.102], [5.181, 2.16, 19.115], [8.702, 7.06, 24.539], [3.385, 3.622, 18.834], [5.285, 0.791, 20.697], [3.432, 1.048, 18.958], [3.462, 9.902, 22.52], [6.957, 5.909, 24.108], [8.705, 3.245, 23.006], [8.524, 0.764, 20.327], [1.661, 6.076, 20.68], [1.928, 7.584, 16.957], [10.497, 3.522, 18.897], [6.955, 0.66, 24.106], [8.706, 8.495, 23.003], [0.079, 8.658, 18.954], [1.704, 4.612, 24.48], [8.71, 9.868, 24.471], [3.458, 6.29, 18.911], [8.885, 2.293, 19.045], [1.706, 8.493, 23.003], [6.205, 5.717, 18.587], [8.685, 6.004, 20.059], [1.68, 0.749, 20.742], [5.204, 1.808, 24.534], [5.206, 3.247, 23.006], [5.209, 8.493, 23.005], [1.7, 7.054, 24.533], [6.957, 9.905, 22.523], [10.452, 5.908, 24.109], [6.918, 9.979, 20.418], [1.734, 3.519, 20.835], [1.707, 3.245, 23.004], [3.454, 5.907, 24.111], [3.518, 8.789, 18.963], [8.704, 1.808, 24.533], [6.958, 4.653, 22.524], [10.421, 10.108, 20.404], [8.443, 1.772, 17.119], [7.434, 0.206, 16.917], [4.727, 2.613, 17.008], [6.919, 8.264, 19.226], [0.305, 2.399, 15.094], [2.813, 4.668, 16.414], [5.208, 6.102, 20.739], [2.003, 2.324, 17.137], [8.489, 9.232, 17.272], [1.33, 5.871, 16.763], [9.338, 7.894, 14.808], [3.567, 9.691, 16.475], [5.132, 3.528, 20.773], [5.097, 7.417, 19.228], [4.75, 1.897, 14.244], [6.47, 0.114, 15.429], [4.01, 5.406, 13.16], [0.162, 5.809, 15.461], [5.876, 5.665, 13.71], [5.372, 5.126, 15.414], [8.385, 6.567, 17.156]]}, "structure_after_r2SCAN": {"cell_angstrom": [10.5, 10.5, 30.0], "elements": "Si O O O O Si Si O O O Si O Si O O Si Si O Si Si O O O O O O O Si O O Si O O O O O O O Si O Si Si O O Si O Si O O O O Si O O O O Si O O O Si O O Si O O Si O O Si Si Si O Hf Hf O O O O O O O O Hf O Hf O O O O O Hf O Hf O Hf O O O O O Hf Hf O O Hf Hf O O O O O Hf Hf O O O O Hf Hf O O O O Hf Hf O O O O Hf Hf O O Hf Hf O Hf Hf O O O Hf O Nb O O Tl O O O O Nb Tl Tl O Nb Tl O O O Nb O O", "tags": "00000101101101110010101010110010110000110110010101101101111000011010010022122212111111222121212112212111221211122211112212211211122222211221221111111111111111111111", "positions_angstrom": [[2.89, 8.423, 6.037], [7.888, 6.806, 6.385], [8.286, 2.009, 7.363], [9.665, 8.575, 5.889], [4.387, 8.602, 5.461], [2.394, 3.255, 17.285], [6.776, 9.222, 8.918], [4.238, 3.765, 9.763], [1.172, 5.159, 12.995], [8.072, 8.752, 8.054], [1.762, 1.22, 12.024], [9.195, 3.263, 9.768], [1.938, 3.24, 7.104], [7.23, 0.119, 9.709], [6.267, 6.98, 15.003], [8.819, 4.851, 9.972], [1.843, 8.073, 8.578], [3.144, 2.26, 6.624], [0.088, 4.556, 11.977], [1.388, 6.0, 6.579], [5.672, 1.893, 10.792], [4.971, 0.527, 5.872], [2.157, 10.127, 12.035], [1.742, 9.541, 5.68], [7.538, 4.582, 10.966], [8.966, 5.626, 8.573], [9.886, 5.613, 10.967], [7.819, 3.535, 12.215], [0.643, 9.047, 8.037], [0.4, 2.81, 6.8], [10.381, 2.236, 10.184], [2.182, 4.626, 6.341], [4.28, 8.809, 11.44], [9.382, 3.754, 12.725], [7.006, 9.18, 5.627], [5.868, 2.868, 6.316], [1.496, 6.551, 8.11], [10.315, 5.756, 6.281], [2.693, 8.708, 11.53], [6.394, 8.181, 10.081], [8.16, 8.385, 6.46], [6.823, 0.802, 11.141], [6.792, 4.134, 13.321], [10.125, 0.452, 6.409], [8.85, 5.644, 6.95], [0.809, 3.512, 10.885], [0.329, 9.528, 6.499], [2.056, 8.299, 10.117], [4.987, 1.571, 8.375], [0.214, 1.189, 11.369], [2.318, 7.434, 12.465], [9.874, 1.693, 7.381], [2.72, 2.105, 10.984], [6.479, 9.981, 12.06], [2.157, 7.042, 5.601], [6.094, 7.182, 12.474], [5.847, 8.504, 11.585], [2.622, 5.137, 10.905], [7.797, 1.892, 11.948], [5.635, 9.435, 7.791], [4.702, 1.822, 6.783], [6.578, 3.609, 8.677], [3.113, 8.473, 7.654], [2.537, 5.828, 12.358], [1.789, 1.79, 13.508], [1.97, 3.516, 8.689], [2.658, 3.608, 10.203], [10.328, 1.296, 8.866], [8.047, 4.34, 6.486], [5.391, 2.734, 9.43], [7.188, 3.207, 7.208], [5.518, 9.542, 6.178], [2.53, 2.056, 22.846], [9.529, 0.586, 24.239], [0.899, 7.464, 19.352], [6.025, 2.056, 22.851], [4.274, 4.543, 24.616], [4.28, 6.984, 24.667], [4.211, 8.653, 20.988], [4.281, 9.793, 24.612], [6.076, 3.084, 19.169], [-0.89, 0.862, 18.989], [7.823, 8.718, 20.984], [2.543, 10.113, 20.596], [5.43, 0.362, 18.616], [9.541, 4.822, 20.493], [9.526, 4.584, 22.659], [9.524, 7.307, 22.854], [9.534, 9.835, 22.655], [7.829, 3.486, 20.991], [0.782, 9.79, 24.61], [5.658, 6.128, 16.804], [2.526, 4.584, 22.66], [2.506, 4.84, 20.596], [9.527, 2.058, 22.853], [6.017, 4.683, 20.468], [0.83, 8.699, 21.002], [2.527, 7.305, 22.856], [7.775, 4.543, 24.615], [4.364, 7.531, 17.385], [6.032, 7.303, 22.848], [0.722, 2.044, 19.332], [7.871, 7.566, 18.912], [-0.396, 5.885, 18.584], [0.781, 1.732, 24.662], [2.53, 0.586, 24.237], [4.25, 2.076, 19.25], [7.773, 6.988, 24.674], [2.468, 3.544, 18.957], [4.359, 0.709, 20.827], [2.503, 0.964, 19.088], [2.533, 9.83, 22.656], [6.028, 5.837, 24.243], [7.776, 3.173, 23.141], [7.604, 0.671, 20.467], [0.733, 6.002, 20.83], [1.038, 7.505, 17.099], [9.558, 3.407, 19.052], [6.026, 0.588, 24.242], [7.777, 8.423, 23.139], [-0.85, 8.529, 19.108], [0.775, 4.54, 24.615], [7.781, 9.796, 24.607], [2.548, 6.186, 19.064], [7.963, 2.192, 19.18], [0.777, 8.421, 23.139], [5.317, 5.615, 18.764], [7.785, 5.914, 20.206], [0.751, 0.674, 20.87], [4.275, 1.736, 24.669], [4.276, 3.175, 23.141], [4.28, 8.421, 23.14], [0.771, 6.982, 24.668], [6.028, 9.833, 22.658], [9.522, 5.836, 24.244], [5.983, 9.907, 20.555], [0.82, 3.434, 20.958], [0.778, 3.174, 23.139], [2.524, 5.835, 24.246], [2.616, 8.683, 19.095], [7.775, 1.736, 24.668], [6.028, 4.581, 22.66], [9.509, 10.012, 20.533], [7.551, 1.691, 17.249], [6.546, 0.129, 17.06], [3.83, 2.537, 17.149], [5.978, 8.213, 19.349], [-0.171, 1.695, 14.918], [2.04, 4.629, 16.502], [4.289, 6.024, 20.893], [1.07, 2.326, 17.238], [7.599, 9.152, 17.433], [0.484, 5.783, 16.841], [8.58, 8.025, 15.101], [2.868, 9.403, 16.489], [4.198, 3.444, 20.909], [4.176, 7.315, 19.37], [4.357, 2.142, 14.435], [5.643, 0.038, 15.536], [3.89, 5.484, 13.169], [-0.646, 5.77, 15.511], [5.688, 5.688, 13.764], [5.142, 4.816, 15.382], [7.515, 6.438, 17.358]]}, "run_times": ["melt and quench of 2 cells with the learned potential PET-MAD, 64 runs (164 atoms): 2,164 to 11,485 s each on 4 vCPUs (AMD EPYC, Intel Xeon).", "r²SCAN relaxation, 126 runs (164 atoms): 118 to 1,470 s each on 16 vCPUs (AMD EPYC, Intel Xeon).", "HSE06 single point, 4 runs (164 atoms): 446 to 1,003 s each on 16 vCPUs (AMD EPYC, Intel Xeon)."]}